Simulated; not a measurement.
{"formula": "LiGdP4O12", "space_group": "C2/c", "property": "orbital make-up of the electronic states", "method": {"name": "r²SCAN, with Löwdin's projections of the states", "program": "our DFT code", "known_error": "In our tests on 61 crystals, our DFT code and VASP agreed within 0.05 eV on a centre and 1 point on a share nine times in ten, but another choice of orbitals often changes a share by 10 to 60% of itself, and typically moves a centre by 0.1 eV, or by 0.3 for an early metal's d and 0.7 for a metal's p."}, "notes": ["Our DFT code projects the states on free atoms' orbitals, made orthogonal by Löwdin's method, and our own script averages over energy, so counts and shares are approximate.", "A shell's centre is the mean energy of the middle 80% of its filled states, over all its element's atoms, and its marks are the means around their 10% and 90% points. Its count includes its share of the bonds, so a formally empty shell has one too.", "What a shell has below the lowest energy that is counted, as in the 2s bands of N, O and F, is left out, so its count can be short.", "r²SCAN puts Gd's filled 4f states about 3 eV too high, and its empty ones too low.", "Energies are from the valence-band top, and states are counted down to −12 eV. A shell may have gaps between its marks, so its centre is a mean and needn't be a level. Weight in a distant band can pull a mark far out, and the centre too.", "The shares of the highest filled and the lowest empty state are means over any states that are degenerate with them. Those within 0.3 eV can differ, since a flatter band nearby can outweigh that state.", "The rest of the states lies in shells that aren't named, such as most elements' outer s, or in no orbital, as between the atoms. Most metals' empty p shells aren't projected on, so their neighbours' counts and shares take in part of that weight.", "The d shell of Gd is wide enough to take in part of the neighbours' states, so its weight in the filled states can be too high.", "These states are calculated without spin–orbit coupling, which would split Gd 4f.", "The remaining notes are on the crystal's structure and ground state.", "The gap in r²SCAN is typically 20 to 30% too narrow, by our tests.", "r²SCAN can choose the wrong magnetic order, or give one to a crystal that really has none."], "caution": "The crystal's structure or ground state is in some doubt; see the notes after the results.", "structure": {"cell": {"a": 16.359, "b": 7.04, "c": 9.668, "beta": 126.28}, "sites": [["Li", "4e", 0, 0.2048, 0.25], ["Gd", "4e", 0, 0.7018, 0.25], ["P", "8f", 0.1377, 0.0549, 0.614], ["P", "8f", 0.1471, 0.3464, 0.1973], ["O", "8f", 0.0649, 0.0049, 0.4277], ["O", "8f", 0.0716, 0.41, 0.2269], ["O", "8f", 0.1136, 0.2187, 0.6815], ["O", "8f", 0.1289, 0.3846, 0.03], ["O", "8f", 0.1579, 0.1219, 0.233], ["O", "8f", 0.2445, 0.082, 0.6456]], "relaxed_in": "r²SCAN", "starting_structure": "a calculated one from the Materials Project"}, "values": {"filled_shells": {"Gd 5d": {"electrons_per_atom": 1.1, "centre_eV": -3.19, "lower_mark_eV": -5.5, "upper_mark_eV": -0.8}, "Gd 4f": {"electrons_per_atom": 7.0, "centre_eV": -1.82, "lower_mark_eV": -2.2, "upper_mark_eV": -1.4}, "P 3p": {"electrons_per_atom": 1.1, "centre_eV": -5.4, "lower_mark_eV": -9.7, "upper_mark_eV": -1.8}, "O 2p": {"electrons_per_atom": 5.0, "centre_eV": -2.54, "lower_mark_eV": -6.7, "upper_mark_eV": -0.4}}, "shares_within_0.3_eV_of_the_valence_band_top_percent": {"O 2p": 96, "Gd 4f": 1, "P 3p": 1, "the rest": 2}, "shares_within_0.3_eV_of_the_conduction_band_bottom_percent": {"Gd 4f": 98, "O 2p": 1, "the rest": 1}, "shares_of_the_highest_filled_state_percent": {"O 2p": 96, "Gd 4f": 1, "P 3p": 1, "the rest": 2}, "shares_of_the_lowest_empty_state_percent": {"Gd 4f": 99, "the rest": 1}, "other_spins_edge_below_the_valence_band_top_eV": 0.04, "other_spins_edge_above_the_conduction_band_bottom_eV": 1.56, "top_and_bottom_have_opposite_spins": true}, "ground_state": {"method": "r²SCAN", "program": "our DFT code", "energy_above_hull_meV_per_atom": 0, "magnetic_order": "ferromagnetic", "kind_of_order_is_decided_in_this_method": false}, "notes_on_the_results": {"notes": ["The remaining notes are on the crystal's structure and ground state.", "The magnetic order is undecided, since the lowest states are too close to rank with confidence."]}, "run_times": {"this_property": ["Our DFT code, r²SCAN single point with density of states (36 atoms, 5×5×5 k-mesh, 10×10×10 k-mesh for the density of states, spin-polarised): 22 min on 16 vCPUs (AMD EPYC)."]}}